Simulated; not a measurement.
{"formula": "Pd4In3Ga", "space_group": "R3", "property": "plasma frequency and Fermi velocity", "method": {"name": "r²SCAN", "program": "The DFT code and BoltzTraP2 26.3.1", "known_error": "In our tests on 28 metals, its plasma frequencies missed the measured ones by 13% in the median and were mostly too high, most of all in the magnets Fe and FeSn, at 1.7 and 2.6 times the measured."}, "notes": ["BoltzTraP2 interpolated the bands from 742 irreducible k-points. The sums over the Fermi surface are at 300 K, without spin–orbit coupling. The plasma frequency is Drude's, unscreened. All electrons are taken to have one mean free path λ, which isn't calculated. Correlations that make electrons heavier are left out."], "values": {"plasma_frequency_eV": 5.01, "rms_fermi_velocity_1e5_m_per_s": 7.38, "resistivity_times_mean_free_path_1e-16_ohm_m2": 15.1, "lowest_plasma_frequency_eV": 4.9, "highest_plasma_frequency_eV": 5.21, "resistivity_times_mean_free_path_along_best_axis_1e-16_ohm_m2": 14.0, "resistivity_times_mean_free_path_along_worst_axis_1e-16_ohm_m2": 15.8}, "structure": {"cell": {"a": 7.388, "c": 8.709}, "sites": [["Pd", "3a", 0, 0, 0], ["Pd", "9b", 0.0318, 0.7731, 0.4944], ["In", "9b", 0.1095, 0.3969, 0.9155], ["Ga", "3a", 0, 0, 0.7078]], "relaxed_in": "r²SCAN", "starting_structure": "a calculated one from the Open Quantum Materials Database"}, "ground_state": {"method": "r²SCAN", "program": "dft", "energy_above_hull_meV_per_atom": 20, "magnetic_order": "none"}, "notes_on_the_results": {"notes": ["The plasma frequency is 4.90 eV in the ab plane and 5.21 along c, with a root mean square of 5.01. On their own k-mesh, these sums have 0.30 states per eV and atom at the Fermi level.", "The resistivity times λ is 15.8 × 10⁻¹⁶ Ω m² in the ab plane and 14.0 along c, with a harmonic mean of 15.1."]}, "run_times": {"this_property": ["r²SCAN single point with band energies (8 atoms, 324 k-points, bands at 112 k-points): 39 s on 4 vCPUs (AMD EPYC).", "r²SCAN single point with band energies, 4 runs (8 atoms, 324 k-points): from 12 s (bands at 250 k-points) to 32 s (bands at 742 k-points) on 16 vCPUs (AMD EPYC), summing to 89 s.", "BoltzTraP2, band interpolation and Boltzmann transport, 3 runs (8 atoms, 4 bands): from 6 s (112 irreducible k-points) to 8 s (742 irreducible k-points) on 4 vCPUs (Intel Xeon), summing to 20 s.", "Together these used 28 vCPU-minutes."]}}